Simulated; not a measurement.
{"formula": "Ba2MnIrO6", "space_group": "Fm-3m", "property": "relaxed structure and formation energy", "method": {"name": "r²SCAN+U (U = 1.7 eV on Mn)", "program": "dft", "known_error": "On oxides and halides with a U in our tests, it missed measured formation enthalpies by 0.03 eV per atom and volumes by 1% on average. Its competing phases and elements may have used one too. Put on one zero, their energies agreed within 0.13 meV per atom in nine of ten, but about one magnetic run in fifty ended in another state."}, "notes": ["A learned potential took the relaxation's first steps, and DFT finished it. No distortion of lower symmetry was looked for, except any that an order of spins or orbitals brings, so the crystal may be unstable against one.", "The values with spin–orbit coupling rest on a further run, with no atom moved and the spins started along c. All the others leave it out.", "The hull is built from a list of measured and predicted phases of these elements, in the same method. Most of those were relaxed by a learned potential and then loosely by DFT, which in a few left the potential's cell as it was.", "The energies of the metals with a U, and of O₂, F₂ and Cl₂, each have a shift that is fitted to measured formation enthalpies.", "The formation energy is relative to bcc Ba, Mn's fitted energy, fcc Ir and O₂'s fitted energy.", "Our list of phases has no other structure of this formula, so none was compared.", "With spin–orbit coupling a gap in r²SCAN+U is usually too narrow, so it needn't be nearer the real one than the gap without.", "The magnetic orders were compared without spin–orbit coupling, which is strong on Ir, and can change which is lowest.", "r²SCAN+U can choose the wrong magnetic order, or give one to a crystal that really has none."], "caution": "Some of these results are doubtful; see the notes after them.", "values": {"formation_energy_eV_per_atom": -2.206, "energy_above_hull_meV_per_atom": 21, "band_gap_eV": 0.14, "gap_is_direct": false, "least_direct_gap_eV": 0.2, "density_g_per_cm3": 7.55, "volume_Å3_per_atom": 13.59, "magnetic_order": "ferrimagnetic", "kind_of_order_is_decided_in_this_method": true, "net_moment_μB_per_formula_unit": 2.0, "formation_energy_with_spin_orbit_eV_per_atom": -2.213, "band_gap_with_spin_orbit_eV": 0.0, "dimensions_of_bonding": 3, "is_polar": false, "nearest_neighbours_Å": {"Ir–O": 1.94, "Mn–O": 2.14, "Ba–O": 2.89}, "neighbours": {"Ba": "12 O at 2.89 Å [BaO₁₂ cuboctahedron]", "Mn": "6 O at 2.14 Å [MnO₆ octahedron]", "Ir": "6 O at 1.94 Å [IrO₆ octahedron]", "O": "1 Ir at 1.94 Å, 1 Mn at 2.14 Å (Ir–O–Mn 180°) and 4 Ba at 2.89 Å"}, "shortest_distances_of_other_pairs_Å": {"Ba–Mn": 3.53, "Ba–Ir": 3.53}, "lowest_mixture_of_other_formulas": [{"formula": "BaIrO3", "space_group": "Pnma", "share_of_atoms": 0.5, "formation_energy_eV_per_atom": -1.915, "structure_is_from": "our own calculations"}, {"formula": "BaMnO3", "space_group": "P6_3mc", "share_of_atoms": 0.5, "formation_energy_eV_per_atom": -2.539, "structure_is_from": "the Materials Project"}], "energy_above_that_mixture_meV_per_atom": 21}, "structure": {"cell": {"a": 8.161}, "sites": [["Ba", "8c", 0.25, 0.25, 0.25], ["Mn", "4a", 0, 0, 0], ["Ir", "4b", 0.5, 0.5, 0.5], ["O", "24e", 0.2622, 0, 0]], "relaxed_in": "r²SCAN+U (U = 1.7 eV on Mn)", "before_relaxation": {"source": "a calculated one from the Alexandria database", "space_group": "Fm-3m", "cell": {"a": 8.27}, "sites": [["Ba", "8c", 0.25, 0.25, 0.25], ["Mn", "4a", 0, 0, 0], ["Ir", "4b", 0.5, 0.5, 0.5], ["O", "24e", 0.2623, 0, 0]]}}, "notes_on_the_results": {"notes": ["Through its 12 O, Ba shares faces with 6 Ba, 4 Mn and 4 Ir, and corners with 12 Ba. Through its 6 O, Mn shares faces with 8 Ba, and corners with 6 Ir. Through its 6 O, Ir shares faces with 8 Ba, and corners with 6 Mn.", "The BaIrO₃ in the mixture lies 11 meV per atom below a measured form, which is in space group C2/m (COD 4124001).", "Occupations of the d shells' natural orbitals, out of 1 for each spin, with U = 1.7 eV on Mn: Mn, majority 0.98 × 3, 0.97 × 2 and minority 0.09 × 2, 0.05 × 3.", "The electrons with a U may settle in several states, and this is the lowest that a search found in this cell.", "The band gap is indirect, from L to X. Both edges of the gap belong to the majority spin. The least direct gap within one spin lies at L.", "With spin–orbit coupling any gap is at most 0.05 eV.", "The crystal has moments on Ir, which has no U, and in our tests on such compounds so narrow a gap in r²SCAN+U was typically a seventh of HSE06's."]}, "run_times": {"relaxation_and_ground_state": ["The learned potential PET-OMat, first guess at the structure, which DFT may not use (10 atoms): 10 s on 4 vCPUs (AMD EPYC).", "r²SCAN+U single point, 21 runs (spin-polarised): from 7 s (10 atoms, 4×4×4 k-mesh, light settings) to 39 s (20 atoms, 108 k-points, light settings) on 4 vCPUs (AMD EPYC), summing to 4.8 min.", "r²SCAN+U single point, 4 runs (spin-polarised): from 14 s (40 atoms, 54 k-points, light settings) to 22 s (20 atoms, 256 k-points) on 16 vCPUs (AMD EPYC), summing to 73 s.", "r²SCAN+U search for the lowest filling of the orbitals, 2 runs (10 atoms, 16 k-points, spin-polarised, light settings): 5 to 9 s each on 4 vCPUs (AMD EPYC).", "r²SCAN+U relaxation, 7 runs (spin-polarised): from 10 s (10 atoms, 7×7×7 k-mesh, 5 steps) to 21 s (10 atoms, 9×9×9 k-mesh, 5 steps) on 16 vCPUs (AMD EPYC), summing to 1.8 min.", "r²SCAN+U single point with band energies, 4 runs (10 atoms, spin-polarised): from 11 s (5×5×5 k-mesh, bands at 11 k-points) to 21 s (8×8×8 k-mesh, bands at 45 k-points) on 4 vCPUs (AMD EPYC), summing to 62 s.", "r²SCAN+U+SOC single point with band energies (10 atoms, 5×5×5 k-mesh, bands at 11 k-points): 1.7 min on 4 vCPUs (AMD EPYC).", "Together these used 80 vCPU-minutes."]}}